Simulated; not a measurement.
{"formula": "K2B2Se7", "space_group": "C2/c", "property": "spin–orbit splittings at the band edges", "method": {"name": "r²SCAN with spin–orbit coupling", "program": "dft", "known_error": "In our tests on 11 semiconductors with no atom heavier than tellurium, r²SCAN's split-off energies were typically 5% under the measured ones (in Carrier and Wei, arXiv:cond-mat/0403409), while its gaps are usually too narrow, and its spin splittings have had only one test against measurement (Sakano et al., arXiv:1205.3005)."}, "notes": ["The bands, and so the gap, were made self-consistent with spin–orbit coupling, with no atom moved.", "The crystal has an inversion, which with time reversal keeps every level twofold, so no band's spins are split.", "Coordinates of k are in the reciprocal axes of the conventional cell.", "The remaining notes are on the crystal's structure and ground state.", "The gap in r²SCAN+rVV10 is typically 20 to 30% too narrow, by our tests."], "structure": {"cell": {"a": 15.481, "b": 7.004, "c": 12.122, "beta": 120.4}, "sites": [["K", "8f", 0.1026, 0.2237, 0.0215], ["B", "8f", 0.1167, 0.2743, 0.348], ["Se", "4e", 0, 0.4643, 0.25], ["Se", "8f", 0.0828, 0.0069, 0.2677], ["Se", "8f", 0.1288, 0.3, 0.5231], ["Se", "8f", 0.2303, 0.3874, 0.3302]], "relaxed_in": "r²SCAN+rVV10", "starting_structure": "a measured one from the Crystallography Open Database"}, "values": {"r²SCAN_gap_without_the_coupling_eV": 2.02, "r²SCAN_gap_with_the_coupling_eV": 2.02, "valence_top_at": "Γ", "conduction_bottom_at": "near k = (0.01, 0.58, 0)", "valence_spin_splitting_meV": 0, "valence_spin_splitting_coefficient_α_eV_Å": 0, "conduction_spin_splitting_meV": 0, "conduction_spin_splitting_coefficient_α_eV_Å": 0}, "ground_state": {"method": "r²SCAN+rVV10", "program": "dft", "energy_above_hull_meV_per_atom": 0, "magnetic_order": "none"}, "notes_on_the_results": {"notes": ["Without the coupling, neither edge is a threefold level that lies clear of the other bands, so no split-off energy is given."]}, "run_times": {"this_property": ["r²SCAN single point (22 atoms, 24 k-points): 18 s on 4 vCPUs (AMD EPYC).", "r²SCAN single point (22 atoms, 72 k-points): 12 s on 16 vCPUs (AMD EPYC).", "r²SCAN single point with band energies, 2 runs (22 atoms, 24 k-points): 17 s (bands at 53 k-points) and 21 s (bands at 42 k-points) on 16 vCPUs (AMD EPYC).", "r²SCAN+SOC single point with band energies (22 atoms, 24 k-points, with a search for the band edges over many further k-points): 78 s on 16 vCPUs (AMD EPYC).", "Together these used 35 vCPU-minutes."]}}